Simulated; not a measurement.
{"molecule": "RhCl", "what": "The cross section and rate for the ionisation of rhodium monochloride by electrons, with its polarisability, in the gas", "formula": "ClRh", "about": "Each species is calculated as one molecule in vacuum, in its lowest form found. Molecules are chosen to fill series, and some have never been made.", "series": ["The ions of MCl, in the gas", "The ions of RhX, in the gas", "The ions of RhHₙCl, in the gas", "The ions of RhFₙCl, in the gas", "The ions of RhClₙ, in the gas", "The ions of RhClBrₙ, in the gas", "The ions of RhCl(CO)ₙ, in the gas", "The ions of RhCl(PF3)ₙ, in the gas"], "method": {"structure": "The lowest form found of the neutral, a triplet, from starts that the learned potential OrbMol-v2 proposed. It was relaxed in ωB97X-D3(BJ), in PySCF.", "cross_section": "The binary-encounter-Bethe (BEB) model of Kim and Rudd (Phys. Rev. A 50, 3954), a formula with no fitted constant, on the binding and kinetic energies of Hartree–Fock orbitals from PySCF 2.15.1. Those are in def2-TZVP. The level with the largest share (93%) of the orbital that ωB97X-D3(BJ)'s ion lacks is moved to ωB97M-V's vertical ionisation energy, as is any that lies above that, and the others keep Hartree–Fock's energies, which are often too deep. The rates depend strongly on those levels, so they're rougher than the peak. It's the total over all the ions that a collision gives, but leaves out excitation followed by autoionisation. Orbitals of like energies are listed together. Atoms beyond Ne have that basis uncontracted, and SBKJC core potentials, after Huo and Kim (Chem. Phys. Lett. 319, 576). Ionisation from those cores is left out.", "on_G₀W₀'s_levels": "The same sum, on ωB97X-D3(BJ)'s orbitals in that basis, with their binding energies from PySCF's G₀W₀ (density-fitted, by analytic continuation), and with no level moved. Each estimates a band of the photoelectron spectrum, without spin–orbit coupling, though beyond about 20 eV a real band often breaks up into satellites. Levels that DFT puts deeper than 40 eV only keep DFT's energies, and are marked so. A level's make-up is Löwdin's, in the free atoms' orbitals. Each spin has levels of its own, which only roughly stand for the ion's multiplets.", "dipole_and_polarisability": "ωB97M-V without its VV10 term, in PySCF, with all electrons in x2c-TZVPPall and diffuse functions. The polarisability is the electronic part alone, from the dipole in small static fields."}, "checks_against_measurements": ["On 1 measured peak cross section of a transition metal's compound, BEB on Hartree–Fock's levels is off by 0.30 Å² (2.0%), but that is too few to judge. BEB on G₀W₀'s levels is off by 9.7%.", "The rates, and the cross sections away from the peak, aren't checked.", "On 23 measured first photoelectron bands of transition metals' compounds (mostly closed shells), G₀W₀ is off by a mean of 0.25 eV (2.6%) and at most 0.7 eV, which passes the limit of 5% that was set beforehand. Their deeper levels aren't checked.", "On 16 measured polarisabilities (of hydrides, halides, three metallocenes and OsO4), ωB97M-V is off by a mean of 0.31 Å³ (3.6%), which passes the limit of 6% that was set beforehand, as do its trends. It had no case like this one, so this counts as unchecked."], "vertical_ionisation_energy_eV": {"ωB97M-V": 9.14, "PBE0-D3(BJ)": 9.0, "r²SCAN-D4": 8.88, "B2GP-PLYP-D3(BJ)": 9.08, "CCSD(T)": 9.07}, "Hartree–Fock_orbitals_[binding_eV,kinetic_eV,electrons]": [[9.8, 41.3, 2, "moved to the ionisation energy"], [10.1, 33.5, 3], [11.6, 74.7, 1], [11.8, 25.3, 1], [12.4, 55.2, 2], [12.9, 75.3, 1], [13.4, 65.1, 2], [14.0, 76.7, 1], [14.3, 61.1, 1], [26.9, 15.1, 2], [62.3, 65.1, 3], [66.5, 64.7, 3], [100.0, 43.2, 1], [103.4, 42.9, 1]], "BEB_cross_section_Å²": {"10 eV": 0.118, "12 eV": 0.784, "15 eV": 2.23, "20 eV": 4.43, "30 eV": 7.05, "50 eV": 9.02, "70 eV": 9.35, "100 eV": 9.06, "200 eV": 7.24, "500 eV": 4.31, "1000 eV": 2.63}, "its_peak": {"eV": 71, "Å²": 9.35}, "BEB_rate_coefficient_for_Maxwellian_electrons_m³_per_s": {"kT = 2 eV": {"value": 4e-16, "with_the_methods'_highest_and_lowest_ionisation_energies": [4e-16, 4.3e-16]}, "kT = 3 eV": {"value": 2.9e-15, "with_the_methods'_highest_and_lowest_ionisation_energies": [2.9e-15, 3e-15]}, "kT = 5 eV": {"value": 1.6e-14, "with_the_methods'_highest_and_lowest_ionisation_energies": [1.6e-14, 1.7e-14]}, "kT = 10 eV": {"value": 7.5e-14, "with_the_methods'_highest_and_lowest_ionisation_energies": [7.5e-14, 7.6e-14]}}, "on_G₀W₀'s_levels": {"G₀W₀_levels_[binding_eV,kinetic_eV,electrons,make-up]": [[9.0, 51.3, 2, "52% Cl 3p, 47% Rh 4d"], [9.5, 44.2, 2, "66% Cl 3p, 33% Rh 4d"], [9.8, 43.7, 1, "43% Cl 3p, 38% Rh 4d"], [10.0, 73.4, 1, "100% Rh 4d"], [11.0, 74.1, 1, "100% Rh 4d"], [11.1, 44.3, 2, "52% Rh 4d, 48% Cl 3p"], [11.5, 28.9, 1, "79% Cl 3p"], [11.7, 53.4, 2, "68% Rh 4d, 32% Cl 3p"], [11.8, 74.2, 1, "98% Rh 4d"], [12.6, 49.0, 1, "53% Rh 4d, 44% Cl 3p"], [23.0, 15.4, 2, "94% Cl 3s"], [55.9, 65.4, 3, "100% Rh 4p", "DFT's"], [57.6, 65.2, 3, "100% Rh 4p", "DFT's"], [90.1, 43.8, 2, "100% Rh 4s", "DFT's"]], "BEB_cross_section_Å²": {"10 eV": 0.19, "12 eV": 1.04, "15 eV": 2.84, "20 eV": 5.24, "30 eV": 8.13, "50 eV": 10.2, "70 eV": 10.6, "100 eV": 10.2, "200 eV": 8.14, "500 eV": 4.82, "1000 eV": 2.93}, "its_peak": {"eV": 70, "Å²": 10.6}, "BEB_rate_coefficient_for_Maxwellian_electrons_m³_per_s": {"kT = 2 eV": 5.1e-16, "kT = 3 eV": 3.6e-15, "kT = 5 eV": 2e-14, "kT = 10 eV": 8.7e-14}, "agreement": "Its first level, at 9.04 eV, is 2% below ωB97M-V's vertical ionisation energy without its spin–orbit shift. Its peak is 13% above that on Hartree–Fock's levels, and its rate at kT = 3 eV is 25% above theirs."}, "in_ωB97M-V": {"dipole_moment_D": 5.48, "mean_polarisability_Å³": 7.9}, "atoms_in_ωB97X-D3(BJ)_Å": "Rh 0.000 0.000 0.000; Cl -1.465 -1.681 -0.433", "run_times": ["ωB97X-D3(BJ) relaxations of a neutral species, with its vibrations, and its single points in four functionals and with spin–orbit coupling, and its ions at that structure, its Hartree–Fock orbitals and its dipole in small fields, in PySCF (2 atoms): 528 s on 4 vCPUs (AMD EPYC).", "ωB97X-D3(BJ) single points of a neutral and its cation, with the neutral's Hartree–Fock orbitals and G0W0 levels, in PySCF (2 atoms): 42 s on 4 vCPUs (AMD EPYC)."]}